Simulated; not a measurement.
{"formula": "In3AlSb4", "space_group": "I-42m", "property": "dielectric response", "method": {"name": "r²SCAN perturbation theory for the field, and r²SCAN+rVV10 finite displacements for the vibrations, at 0 K", "program": "dft", "known_error": "In our tests against measurements, in r²SCAN, electronic permittivities of main-group and closed-shell compounds were typically 4% too high (65 crystals), and static ones under 20 were 4% off (85, mostly measured at room temperature)."}, "notes": ["In our tests on crystals that have gaps under 1.5 eV and no Pb or Bi, the electronic permittivity was up to 40% off.", "The indices and the reflectance, at normal incidence, hold well below the gap and above the vibrations, and the polarisability is by Clausius and Mossotti's relation. A single permittivity is a mean over directions, and the single index and the reflectance follow from the mean electronic permittivity. The principal indices are listed lowest first, and the birefringence is their spread.", "Tensors have x along a and y in the plane of a and b, and a Born tensor is that of the atom at its site's listed position, with a row for each direction of the field. An element's sites are numbered in the structure's order.", "The listed frequencies are harmonic, at Γ and transverse, with each degenerate set given once. Stability away from Γ wasn't calculated.", "The static permittivity is for a cell that keeps its shape, so it leaves out any part from a piezoelectric strain.", "The values leave out spin–orbit coupling.", "The remaining notes are on the crystal's structure and ground state.", "Without spin–orbit coupling, a narrow gap in r²SCAN+rVV10 of a compound of Sb, Te, Hg or Tl can be too wide as well as too narrow.", "With spin–orbit coupling a gap in r²SCAN+rVV10 is usually too narrow, so it needn't be nearer the real one than the gap without."], "caution": "Some of these results are doubtful; see the notes after them.", "values": {"static_permittivity": 15.2, "electronic_permittivity": 13.3, "ionic_permittivity": 1.91, "refractive_index": 3.64, "principal_refractive_indices": [3.634, 3.65, 3.65], "birefringence": 0.015, "reflectance_below_the_gap": 0.324, "electronic_polarisability_Å3_per_formula_unit": 50.9, "static_permittivity_tensor": [[15.2, 0, 0], [0, 15.2, 0], [0, 0, 15.1]], "electronic_permittivity_tensor": [[13.3, 0, 0], [0, 13.3, 0], [0, 0, 13.2]], "born_charges_e": [{"site": "In1", "mean": 2.28, "tensor": [[2.34, 0, 0], [0, 2.34, 0], [0, 0, 2.15]]}, {"site": "In2", "mean": 2.26, "tensor": [[2.23, -0.19, 0], [0.19, 2.23, 0], [0, 0, 2.34]]}, {"site": "Al", "mean": 1.8, "tensor": [[1.82, 0, 0], [0, 1.82, 0], [0, 0, 1.75]]}, {"site": "Sb", "mean": -2.15, "tensor": [[-2.15, -0.08, 0.13], [-0.08, -2.15, 0.13], [0.12, 0.12, -2.14]]}], "infrared_active_frequencies_cm-1": [43, 66, 69, 150, 165, 173, 176, 177, 295, 305], "permittivity_that_each_adds": [0.03, 0.07, 0.1, 0.15, 0.04, 0.03, 0.41, 0.7, 0.28, 0.12], "other_optical_frequencies_cm-1": [55, 134, 134, 149, 185], "highest_polar_longitudinal_frequency_cm-1": 309}, "structure": {"cell": {"a": 6.425, "c": 12.845}, "sites": [["In", "2a", 0, 0, 0], ["In", "4d", 0, 0.5, 0.25], ["Al", "2b", 0, 0, 0.5], ["Sb", "8i", 0.2395, 0.2395, 0.3792]], "relaxed_in": "r²SCAN+rVV10", "starting_structure": "a guess, made by putting other elements into another crystal's structure, and relaxing or resizing it with learned potentials"}, "ground_state": {"method": "r²SCAN+rVV10", "program": "dft", "energy_above_hull_meV_per_atom": 1, "magnetic_order": "none"}, "notes_on_the_results": {"notes": ["The least direct gap is only 0.59 eV in r²SCAN, whose gaps are usually too narrow, so the electronic permittivity and the figures that follow from it may be too large. In our tests r²SCAN's ε∞ was 7% above measurement in GaAs, but 29% in Cu₂O, whose band edge has d states.", "Of the 1.91 that the ions add to the mean permittivity, 0.70 comes from the vibration at 177 cm⁻¹ (kinetic energy 52% Sb and 48% In), 0.41 from that at 176 cm⁻¹ (52% Sb and 48% In) and 0.28 from that at 295 cm⁻¹ (86% Al and 14% Sb). The lowest vibration that adds 0.1 or more is at 69 cm⁻¹ (54% Sb and 41% In), and adds 0.10. The polar vibrations' mean frequency, weighted by what each adds and taken over inverse squares, is 148 cm⁻¹. That leaves out those under 66 cm⁻¹, which together add only 0.03.", "The lowest optical vibration's kinetic energy is 50% In and 48% Sb, and the highest one's 87% Al and 13% Sb."]}, "run_times": {"this_property": ["r²SCAN+rVV10 finite-difference Γ-point phonons with their ground state (8 atoms, 147 k-points): 58 s on 16 vCPUs (AMD EPYC).", "r²SCAN DFPT permittivity and Born charges with their ground state (8 atoms, 147 k-points, 147-point k-mesh for the density and further k-points of its own for the field's response): 44 s on 16 vCPUs (AMD EPYC).", "Together these used 27 vCPU-minutes."]}}